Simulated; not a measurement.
{"title": "The residual resistivity of TiN (rock salt) with W on sites of Ti, 12.0 for each 100 of all its sites, which is 24% of its Ti sites", "composition, at.%": {"Ti": 38.0, "N": 50.0, "W": 12.0}, "the perfect crystal": "TiN (rock salt), Fm-3m (225)", "series": ["The residual resistivity of TiN (rock salt) with W on sites of Ti", "The residual resistivity of TiN (rock salt) with defects, about 12 for each 100 of all the crystal's sites", "The residual resistivity of nitrides with W on sites of the other element, about 12 for each 100 of all the crystal's sites"], "method": "The Kubo–Greenwood formula, summed by our own script on the levels and velocities of plane-wave PAW DFT in VASP 6.6.1, in r²SCAN, PBEsol and LDA, all on structures that PBEsol relaxed at 520 eV on 2×2×2 k-points. Each method has one self-consistent run on each cell, on 8 other inequivalent k-points, at 400 eV, with a Gaussian smearing of 0.1 eV and the PBE PAW datasets N, Ti_pv and W. The runs have no spin, and no moments were tried. A periodic cell conducts perfectly by itself, so each one's conductivity, as a mean over directions, was summed with an added scattering rate η of 0.1 to 0.5 eV (a Lorentzian's half width), and fitted to 1/(ρ + aη) + cη. The result is the cells' mean ρ, and the extrapolation is our own. The atoms are at rest, so it leaves out phonons, as well as grain boundaries, surfaces, spin–orbit coupling and localisation beyond the cell.", "structures found by": "Three supercells of different shapes each had 104 Ti and 104 N sites. In each, 25 random Ti atoms were replaced by W. Each cell was shaken and relaxed on the learned potential PET-MAD, and PBEsol then relaxed its atoms and its cell. The disorder is frozen in, and wasn't annealed. We didn't calculate whether the crystal would hold so much, or would hold it in this form, so a real film may instead have other defects, clusters or a second phase.", "our tests": "We compared about 680 of our results with about 3 defects for each 100 sites, in PBEsol, with the dilute limit by another method and program, which they needn't match exactly. In hosts with ample carriers, about 530 defects with no spin gave a median of 0.99 times that limit, with four fifths between 0.78 and 1.22 times, and all between 0.3 and 2.5. Another 70 weak scatterers, whose limit is under 5 µΩ·cm, gave 0.8 to 2.3 times, and 34 that were run with spin 0.2 to 1.9. In semimetals and other hosts with few carriers, 46 gave 0.1 to 3.3 times. That leaves out the cases that we call unresolved and ten whose guests lay in another place, and no larger amount was compared. The functionals share these errors, so their spread is no bound on them.", "lab check": "This method narrowly passed its lab check on crystals. r²SCAN (or PBEsol, for three with moments) was off by a factor of 1.32 on average, where our limit for passing is 1.35, against the measured residual resistivities of 21 crystals with 2 to 26% of vacancies or solutes. It gave 0.6 to 1.3 times the measured value, but 3.5 times for one nitride whose perfect crystal is unstable. It put in the right order all ten pairs that differ only in amount, and whose measured values differ by over 20%. None had interstitials or exchanged atoms, and none was of NiAl, TiN, Ru, Mo, Rh or Ir.", "results": {"r²SCAN": {"the residual resistivity, in µΩ·cm": 64.1, "the same from each cell alone, µΩ·cm": [74.1, 64.8, 53.4], "the same from η of 0.2 to 0.6 eV, µΩ·cm": 67.5, "the same for the perfect crystal, which should give zero, µΩ·cm": 0.2, "states at the Fermi level, per eV and atom": 0.37, "the perfect crystal's states there": 0.41}, "PBEsol": {"the residual resistivity, in µΩ·cm": 56.7, "the same from each cell alone, µΩ·cm": [63.8, 58.4, 48.0], "the same from η of 0.2 to 0.6 eV, µΩ·cm": 59.7, "the same for the perfect crystal, which should give zero, µΩ·cm": 0.2, "states at the Fermi level, per eV and atom": 0.39, "the perfect crystal's states there": 0.42}, "LDA": {"the residual resistivity, in µΩ·cm": 56.4, "the same from each cell alone, µΩ·cm": [63.3, 58.0, 47.9], "the same from η of 0.2 to 0.6 eV, µΩ·cm": 59.4, "the same for the perfect crystal, which should give zero, µΩ·cm": 0.2, "states at the Fermi level, per eV and atom": 0.39, "the perfect crystal's states there": 0.42}}, "the methods' range, as % of their mean": 13, "the resistivity over the number of defects for each 100 of all the sites, µΩ·cm": {"r²SCAN": 5.3, "PBEsol": 4.7, "LDA": 4.7}, "each element's rough share of the states at the Fermi level within the atoms' spheres, in r²SCAN, %": {"Ti": 69, "N": 11, "W": 20}, "the relaxed cells, in PBEsol": {"density, g/cm³": 8.27, "the perfect crystal's density, g/cm³": 5.51, "swelling over the perfect crystal with as many sites, % by volume (unsure by 0.5 points or more)": 1.7, "the largest principal strain of any cell against the perfect crystal, at equal volumes, % (unsure by up to 2 points)": 0.3, "rms move of the atoms from their sites, Å": 0.09, "shortest and typical distance from an atom of the first element to the nearest of the second, Å": {"W–W": [2.62, 2.71], "W–Ti": [2.66, 2.83], "W–N": [2.06, 2.1], "Ti–Ti": [2.84, 2.93], "Ti–N": [1.98, 2.08], "N–N": [2.77, 2.9]}}, "the first cell": {"vectors, Å": [[6.369, -8.495, 6.349], [-10.572, -6.335, 0.005], [4.251, -6.365, -10.577]], "atoms, Å": [["N", -2.03, -17.1, -4.26], ["N", -2.11, -8.46, -8.47], ["N", 6.38, -14.95, -2.07], ["N", 8.44, -12.73, -2.1], ["N", 0.03, -16.96, -2.1], ["N", 2.25, -10.68, -6.32], ["N", 4.22, -8.49, -6.36], ["N", -4.22, -12.7, -6.37], ["N", -0.02, -14.83, -4.25], ["N", 2.06, -12.73, -4.15], ["N", 4.31, -10.56, -4.22], ["N", -4.3, -14.66, -4.23], ["N", 2.15, -14.89, -2.2], ["N", 4.12, -12.72, -2.22], ["N", 6.38, -10.66, -2.04], ["N", -2.09, -14.83, -2.12], ["N", -4.21, -8.38, -6.34], ["N", 4.22, -14.81, 0.04], ["N", 6.5, -12.74, 0.1], ["N", -2.06, -16.96, 0.0], ["N", -1.97, -10.59, -6.4], ["N", -0.08, -8.39, -6.33], ["N", 2.12, -6.4, -6.42], ["N", -6.31, -10.58, -6.34], ["N", -2.09, -12.79, -4.25], ["N", 0.0, -10.58, -4.27], ["N", 2.11, -8.51, -4.19], ["N", 4.31, -6.36, -4.21], ["N", -4.32, -10.55, -4.14], ["N", -0.08, -12.71, -2.19], ["N", 2.15, -10.63, -2.11], ["N", 4.25, -8.49, -2.12], ["N", -4.2, -12.7, -2.11], ["N", -0.05, -14.86, 0.01], ["N", 2.31, -12.66, 0.12], ["N", 4.25, -10.55, 0.02], ["N", -4.19, -14.83, -0.01], ["N", -4.25, -6.35, -4.27], ["N", 4.29, -12.69, 2.08], ["N", 6.4, -10.61, 2.08], ["N", -2.09, -14.83, 2.14], ["N", -2.1, -8.45, -4.25], ["N", 0.04, -6.37, -4.23], ["N", 2.11, -4.2, -4.2], ["N", -6.34, -8.48, -4.29], ["N", -2.1, -10.59, -2.14], ["N", 0.0, -8.49, -2.13], ["N", 2.13, -6.36, -2.11], ["N", -6.35, -10.55, -2.12], ["N", -2.05, -12.72, 0.0], ["N", 0.01, -10.6, 0.02], ["N", 2.14, -8.49, 0.01], ["N", 4.24, -6.49, -0.01], ["N", -4.11, -10.59, 0.01], ["N", 0.04, -12.73, 2.06], ["N", 2.14, -10.58, 2.1], ["N", 4.27, -8.51, 2.16], ["N", -4.2, -12.71, 2.13], ["N", -6.36, -6.22, -2.08], ["N", -4.11, -4.34, -2.08], ["N", 4.18, -10.63, 4.24], ["N", -4.2, -14.8, 4.24], ["N", -4.14, -8.48, -2.1], ["N", -2.11, -6.37, -2.04], ["N", 0.03, -4.28, -2.09], ["N", -8.42, -8.48, -2.07], ["N", -2.09, -8.48, 0.01], ["N", 0.04, -6.37, 0.02], ["N", 2.19, -4.21, 0.07], ["N", -6.29, -8.61, -0.06], ["N", -2.09, -10.6, 2.11], ["N", 0.02, -8.48, 2.12], ["N", 2.16, -6.4, 2.11], ["N", -6.3, -10.58, 2.07], ["N", -2.05, -12.69, 4.23], ["N", -0.06, -10.49, 4.24], ["N", 2.13, -8.52, 4.27], ["N", 4.22, -6.35, 4.2], ["N", 0.01, -16.96, -6.35], ["N", -6.35, -4.28, -0.03], ["N", 6.39, -16.91, -4.22], ["N", 8.6, -15.01, -4.24], ["N", 0.03, -19.08, -4.23], ["N", -4.26, -6.37, 0.0], ["N", -2.09, -4.25, 0.02], ["N", 0.05, -2.14, 0.0], ["N", -8.53, -6.23, -0.01], ["N", -4.22, -8.46, 2.12], ["N", -2.1, -6.36, 2.11], ["N", 0.01, -4.24, 2.1], ["N", -4.18, -14.84, -8.37], ["N", 2.14, -14.82, -6.35], ["N", 4.29, -12.74, -6.45], ["N", 6.31, -10.61, -6.19], ["N", -2.07, -14.74, -6.4], ["N", 2.16, -16.94, -4.23], ["N", 4.33, -14.83, -4.21], ["N", 6.33, -12.58, -4.17], ["N", -2.09, -12.69, -8.43], ["N", 0.02, -10.61, -8.54], ["N", 2.15, -8.49, -8.47], ["N", 4.25, -6.37, -8.46], ["N", -4.21, -10.6, -8.44], ["N", 0.05, -12.68, -6.36], ["Ti", 6.38, -12.7, -6.38], ["Ti", 2.13, -19.01, -4.26], ["Ti", 4.22, -16.98, -4.23], ["Ti", 0.01, -12.71, -8.46], ["Ti", 2.11, -10.62, -8.41], ["Ti", 4.31, -8.48, -8.47], ["Ti", 0.03, -14.87, -6.36], ["Ti", 2.2, -12.76, -6.32], ["Ti", 4.28, -10.66, -6.36], ["Ti", 0.12, -16.95, -4.18], ["Ti", 2.14, -14.87, -4.27], ["Ti", 0.02, -19.09, -2.14], ["Ti", 2.14, -17.0, -2.13], ["Ti", 4.28, -14.82, -2.09], ["Ti", -4.19, -12.71, -8.51], ["Ti", -2.08, -10.59, -8.5], ["Ti", 0.0, -8.53, -8.4], ["Ti", 2.11, -6.34, -8.54], ["Ti", -4.16, -14.84, -6.29], ["Ti", -2.12, -12.65, -6.35], ["Ti", 4.23, -6.34, -6.33], ["Ti", -0.01, -12.67, -4.28], ["Ti", 2.18, -10.63, -4.22], ["Ti", 4.18, -8.43, -4.27], ["Ti", -2.08, -16.93, -2.1], ["Ti", 0.04, -14.83, -2.12], ["Ti", 4.26, -10.6, -2.09], ["Ti", 0.06, -16.99, -0.01], ["Ti", 6.38, -10.63, 0.01], ["Ti", -2.15, -8.54, -6.37], ["Ti", 0.01, -6.31, -6.34], ["Ti", 2.15, -4.25, -6.28], ["Ti", -4.18, -12.59, -4.25], ["Ti", 0.03, -8.5, -4.26], ["Ti", -4.21, -14.83, -2.16], ["Ti", -2.13, -12.7, -2.14], ["Ti", 0.05, -10.6, -2.09], ["Ti", 2.12, -8.48, -2.07], ["Ti", 4.27, -6.39, -2.09], ["Ti", -2.12, -14.84, 0.03], ["Ti", 2.1, -10.56, 0.0], ["Ti", 4.28, -8.5, 0.02], ["Ti", -2.06, -16.9, 2.11], ["Ti", 0.0, -14.87, 2.15], ["Ti", 2.16, -12.7, 2.25], ["Ti", 4.28, -10.63, 2.14], ["Ti", -6.41, -10.63, -4.21], ["Ti", -4.24, -8.51, -4.21], ["Ti", 0.03, -4.23, -4.13], ["Ti", -4.25, -10.56, -2.04], ["Ti", -2.09, -8.48, -2.12], ["Ti", 0.01, -6.4, -2.1], ["Ti", 2.1, -4.26, -2.11], ["Ti", -4.24, -12.68, 0.01], ["Ti", -2.09, -10.6, 0.0], ["Ti", 0.01, -8.48, 0.01], ["Ti", 2.14, -6.39, 0.02], ["Ti", -4.18, -14.83, 2.14], ["Ti", -2.11, -12.73, 2.15], ["Ti", 0.02, -10.6, 2.14], ["Ti", 2.14, -8.47, 2.1], ["Ti", 4.27, -6.4, 2.06], ["Ti", -2.11, -14.88, 4.25], ["Ti", 4.27, -8.5, 4.28], ["Ti", -4.24, -6.44, -2.11], ["Ti", -2.02, -4.27, -2.12], ["Ti", -4.17, -8.49, 0.03], ["Ti", -2.07, -6.34, -0.02], ["Ti", -0.01, -4.28, -0.03], ["Ti", -4.17, -10.58, 2.08], ["Ti", -2.1, -8.48, 2.14], ["Ti", 0.04, -6.35, 2.11], ["Ti", -4.25, -12.7, 4.25], ["Ti", -2.13, -10.54, 4.23], ["Ti", -0.01, -8.43, 4.23], ["Ti", -4.19, -4.22, -0.04], ["Ti", -2.1, -2.2, 0.01], ["Ti", -10.55, -6.35, 0.01], ["Ti", -6.35, -8.42, 2.06], ["W", 6.51, -14.73, -4.17], ["W", 8.5, -12.91, -4.25], ["W", -2.15, -16.86, -6.39], ["W", 4.14, -12.69, -4.38], ["W", 6.46, -10.4, -4.08], ["W", 6.27, -12.84, -2.02], ["W", 0.19, -10.5, -6.44], ["W", 2.04, -8.56, -6.33], ["W", -2.19, -14.96, -4.27], ["W", 1.98, -12.79, -1.97], ["W", 2.03, -14.73, -0.09], ["W", 4.45, -12.63, -0.1], ["W", -4.15, -10.55, -6.27], ["W", -2.2, -10.62, -4.28], ["W", 2.21, -6.34, -4.28], ["W", 0.13, -12.73, -0.08], ["W", -2.12, -6.29, -4.12], ["W", 0.15, -12.57, 4.19], ["W", 2.03, -10.72, 4.2], ["W", -6.23, -8.36, -2.22], ["W", -0.04, -2.11, -2.16], ["W", -6.19, -10.76, -0.04], ["W", 2.15, -4.29, 2.25], ["W", -8.38, -8.34, 0.09], ["W", -6.44, -6.46, 0.05]]}, "run_times": ["relaxations with the learned potential PET-MAD, and not DFT, 4 runs (208 atoms): 31 to 56 s each on 4 vCPUs (AMD EPYC).", "PBEsol relaxation, in VASP, 8 runs (208 atoms): 564 to 8,825 s each on 32 vCPUs (AMD EPYC, Intel Xeon).", "r²SCAN single point with optical matrix elements, in VASP, 6 runs (208 atoms): 1,862 to 3,147 s each on 32 vCPUs (AMD EPYC).", "PBEsol single point with optical matrix elements, in VASP, 6 runs (208 atoms): 1,478 to 2,803 s each on 32 vCPUs (AMD EPYC).", "LDA single point with optical matrix elements, in VASP, 6 runs (208 atoms): 1,536 to 3,734 s each on 32 vCPUs (AMD EPYC)."]}